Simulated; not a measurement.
{"material": "amorphous SiO₂/largely crystalline HfO₂ with an oxide layer of 50% Gd and 50% Tm", "family": "dipole layers between amorphous silica and largely crystalline hafnia", "design": {"dopant": "Tm", "codopant": "Gd", "share": 50}, "added_cations_1e14_per_cm2": {"Gd": 3.63, "Tm": 3.63}, "method": "Learned potentials made this structure. NEP89 quenched the two films, and PET-MAD relaxed them, and then, with every mass set to 25 u, melted the middle of the stack at 5000 K, held it at 3200 K for 4.5 ps, cooled it to 1400 K in 9 ps and then to 100 K, and relaxed it. r²SCAN in VASP at 420 eV (PAW, Γ point, dipole correction) then relaxed it for up to 12 steps, towards 0.12 eV/Å. Atoms tagged 0 stayed where the potentials put them, and those tagged 2 moved as one body. A threshold shift is the vacuum step of a blank, which is the same stack with a layer of HfO₂, less this stack's. The learned potential is poor for open 4f shells, so it melted Y in place of Gd, and only the DFT relaxation tells the two apart. There Gd is trivalent, with its 4f electrons held in the core, so their levels are left out of the gap. The learned potential is poor for open 4f shells, so it melted Lu in place of Tm, and only the DFT relaxation tells the two apart. There Tm is trivalent, with its 4f electrons held in the core, so their levels are left out of the gap. Our DFT code has no PAW file of Eu, Gd or Yb with 4f in the core, so VASP calculated these cells. The undoped ones are our DFT code's.", "check_against_measurements": "This method missed its check: for six elements, differences between mean shifts were 0.32 V off, where 0.25 was allowed and predicting no change gives 0.44. That supports a large change's direction, and not its size. The other quantities are unchecked. Measured with Gd alone, in other stacks: about −0.35 V from a cap of unknown dose, though +0.11 V without the gate's silicon overlayer (Caraveo-Frescas et al., Applied Physics Letters, 2012). No measured shift was compared for Tm.", "limits": "There is no silicon channel, gate metal or fixed charge, and the layer was put at the interface by hand. The potentials have no explicit long-range electrostatics. PET-MAD's energies favour large dipoles more than r²SCAN's do, so it probably exaggerates differences between layers. The slab's free faces can set its gap. The melt's height is fixed by an assumed volume for each oxide, which the added thickness mostly repeats.", "note": "This is one small glass. Its step scatters from glass to glass by 0.6 to 1.2 V, depending on the layer, so only the mean of many is a prediction. A state's shares are of its weight inside VASP's PAW spheres, and another division would give other shares.", "caution": "Some of these results are doubtful; see the notes after them.", "zero_of_the_shifts": "The blank only adds HfO₂ to HfO₂, which should shift nothing, yet its vacuum step lies 0.26 ± 0.05 V from that of the stack with no layer, for an unknown cause. So the zero of these shifts is unsure by about that much, and those from the blank were mostly more negative than the measured ones.", "threshold_shift_of_all_cells_V": {"mean": -0.281, "standard_error": 0.082, "cells": 128, "mean_from_the_stack_with_no_layer": -0.016}, "r2SCAN": {"vacuum_step_hafnia_less_silica_eV": -0.988, "slab_gap_eV": 3.852, "highest_filled_state_shares": {"O": 0.94, "Si": 0.0, "Hf": 0.05, "Tm": 0.0, "Gd": 0.0}, "lowest_empty_state_shares": {"O": 0.2, "Si": 0.0, "Hf": 0.78, "Tm": 0.01, "Gd": 0.01}, "threshold_shift_V": -0.918, "largest_force_left_eV_per_angstrom": 0.07, "dopants": {"Gd": {"effective_coordination_number": 5.64, "oxygen_bond_angstrom": 2.306, "share_of_its_oxygens_on_Si": 0.52, "share_of_its_oxygens_on_Hf": 0.62}, "Tm": {"effective_coordination_number": 4.53, "oxygen_bond_angstrom": 2.194, "share_of_its_oxygens_on_Si": 0.45, "share_of_its_oxygens_on_Hf": 0.65}}, "Si_O_Si_bridges": 38, "oxygens_on_one_Si": 20, "O_O_bonds": 0}, "structure_from_the_learned_potentials": {"cell_angstrom": [10.5, 10.5, 29.0], "elements": "O O O O O Si O Si O O O O Si O Si O Si O Si O O O O Si O Si Si Si O Si O O O Si O Si Si O Si Si O O Si O O Si O Si O O O O O O O Si Si O O O O Si O O O O O O Si O O Si O Hf O O O O Hf Hf O O Hf O O Hf O O Hf O Hf O O O O O Hf O Hf O O O O O O O Hf O O O Hf Hf Hf O O Hf O Hf Hf O O O Hf Hf Hf O O O O O O Hf Hf Hf O O Hf O O O O O O Hf Tm O O O Tm Gd O Tm O Gd Gd Tm O O O O O O Gd O", "tags": "00010111010101100110000000010110111000000010110111001100010111111011110112222121121122112121222212112222122121122112121222111122211211121111121211111111111111111111", "positions_angstrom": [[1.98, 3.914, 7.971], [7.871, 2.614, 8.089], [5.545, 5.747, 6.593], [5.409, 8.368, 10.631], [4.013, 0.08, 6.013], [2.756, 2.06, 11.415], [4.511, 5.119, 13.117], [0.547, 5.26, 11.839], [9.98, 6.447, 5.211], [0.159, 6.704, 12.498], [4.756, 4.007, 8.361], [6.689, 0.349, 11.814], [0.583, 4.335, 8.701], [7.323, 9.728, 9.517], [4.038, 8.778, 11.419], [0.914, 9.46, 8.95], [7.845, 2.907, 6.474], [2.144, 5.175, 12.458], [2.229, 10.238, 9.489], [8.814, 4.104, 5.953], [8.344, 1.584, 5.638], [6.611, 7.559, 8.27], [1.002, 4.284, 5.557], [5.262, 9.753, 6.629], [1.362, 9.98, 6.437], [8.335, 0.04, 6.161], [10.143, 5.045, 6.052], [7.928, 10.44, 10.847], [5.351, 8.254, 6.006], [0.249, 1.9, 16.163], [8.888, 9.486, 11.679], [2.798, 0.661, 8.264], [1.848, 2.215, 12.736], [10.479, 6.954, 17.036], [6.987, 1.024, 14.814], [9.176, 7.733, 5.85], [5.084, 4.227, 6.791], [10.095, 8.07, 7.146], [2.203, 3.553, 6.383], [0.196, 9.522, 7.502], [6.27, 3.27, 6.223], [4.989, 9.603, 8.216], [8.107, 0.359, 15.823], [9.394, 0.018, 7.416], [8.716, 1.267, 10.292], [4.401, 4.042, 9.903], [2.123, 1.965, 6.078], [3.602, 5.806, 11.992], [0.325, 8.409, 17.585], [9.449, 1.249, 15.306], [6.756, 10.362, 6.5], [8.835, 9.25, 5.232], [4.019, 5.534, 10.465], [4.014, 9.915, 12.538], [10.26, 2.956, 8.873], [2.582, 0.539, 6.665], [6.294, 7.138, 6.723], [3.05, 9.029, 10.163], [7.734, 7.048, 6.042], [3.444, 7.42, 12.248], [8.325, 3.856, 10.328], [7.129, 3.973, 11.39], [5.751, 3.576, 10.648], [2.853, 8.921, 15.277], [2.066, 0.779, 10.716], [10.331, 5.324, 7.654], [3.086, 3.152, 10.265], [0.701, 5.06, 10.197], [8.785, 2.604, 9.406], [10.305, 3.484, 16.218], [3.7, 4.014, 5.975], [6.058, 8.796, 9.188], [4.011, 7.288, 17.376], [1.978, 7.361, 22.261], [5.476, 0.678, 23.789], [0.228, 0.991, 21.962], [5.474, 3.485, 23.727], [3.238, 4.336, 16.047], [8.979, 2.111, 22.256], [4.72, 5.266, 17.06], [7.547, 7.089, 14.294], [1.976, 0.678, 23.784], [5.549, 1.806, 16.263], [1.598, 10.21, 19.629], [5.479, 8.738, 23.735], [5.479, 7.362, 22.265], [6.621, 6.086, 17.705], [3.876, 9.198, 18.933], [3.729, 10.027, 23.36], [1.827, 7.336, 20.16], [0.229, 10.029, 23.358], [0.36, 5.949, 18.317], [3.727, 0.992, 21.969], [8.978, 5.926, 23.786], [5.473, 5.924, 23.788], [7.232, 8.77, 21.784], [3.626, 0.622, 19.597], [0.227, 6.244, 21.967], [5.759, 1.401, 13.155], [7.116, 5.404, 12.106], [1.976, 5.925, 23.782], [3.727, 6.245, 21.966], [1.974, 3.485, 23.721], [7.227, 6.246, 21.973], [0.298, 1.197, 17.575], [3.721, 3.515, 21.771], [0.225, 4.774, 23.351], [5.776, 9.239, 16.101], [0.227, 8.765, 21.78], [4.202, 2.112, 12.195], [0.294, 8.735, 19.575], [3.724, 4.775, 23.353], [5.476, 2.111, 22.26], [7.332, 8.586, 18.344], [4.158, 0.87, 17.535], [7.229, 10.028, 23.365], [8.899, 2.027, 20.134], [1.976, 2.11, 22.253], [10.174, 5.025, 20.026], [1.981, 8.736, 23.73], [8.976, 3.487, 23.725], [0.222, 3.516, 21.768], [7.086, 7.721, 16.22], [7.347, 6.96, 19.396], [0.267, 1.401, 19.537], [0.426, 3.536, 19.0], [7.226, 3.519, 21.774], [7.228, 0.996, 21.975], [8.979, 8.737, 23.738], [3.362, 5.25, 18.611], [7.439, 0.962, 17.224], [7.226, 4.776, 23.358], [3.655, 7.186, 19.383], [4.015, 9.269, 16.829], [9.466, 10.169, 19.596], [8.982, 0.679, 23.786], [6.461, 5.297, 14.018], [5.507, 6.294, 15.484], [5.936, 3.544, 17.227], [0.967, 6.386, 15.871], [2.183, 2.005, 20.131], [3.736, 8.769, 21.779], [8.369, 4.973, 19.352], [8.979, 7.364, 22.266], [7.474, 0.412, 19.513], [5.476, 1.184, 20.067], [10.208, 4.116, 12.574], [7.311, 2.868, 12.627], [9.089, 3.088, 13.905], [2.294, 0.107, 13.916], [4.258, 1.104, 14.76], [1.59, 4.466, 17.414], [1.595, 1.774, 15.309], [9.207, 8.24, 13.29], [3.289, 3.294, 14.14], [1.813, 7.383, 14.144], [8.419, 9.314, 15.552], [5.488, 3.21, 14.593], [9.258, 7.234, 20.164], [0.706, 9.055, 13.771], [7.934, 4.358, 15.03], [8.918, 6.63, 16.753], [8.124, 4.402, 17.223], [5.495, 7.071, 20.158]]}, "structure_after_r2SCAN": {"cell_angstrom": [10.5, 10.5, 29.0], "elements": "O O O O O Si O Si O O O O Si O Si O Si O Si O O O O Si O Si Si Si O Si O O O Si O Si Si O Si Si O O Si O O Si O Si O O O O O O O Si Si O O O O Si O O O O O O Si O O Si O Hf O O O O Hf Hf O O Hf O O Hf O O Hf O Hf O O O O O Hf O Hf O O O O O O O Hf O O O Hf Hf Hf O O Hf O Hf Hf O O O Hf Hf Hf O O O O O O Hf Hf Hf O O Hf O O O O O O Hf Tm O O O Tm Gd O Tm O Gd Gd Tm O O O O O O Gd O", "tags": "00010111010101100110000000010110111000000010110111001100010111111011110112222121121122112121222212112222122121122112121222111122211211121111121211111111111111111111", "positions_angstrom": [[1.98, 3.914, 7.971], [7.871, 2.614, 8.089], [5.545, 5.747, 6.593], [5.457, 8.36, 10.605], [4.013, 0.08, 6.013], [2.704, 2.075, 11.407], [4.567, 5.172, 13.138], [0.619, 5.293, 11.796], [9.98, 6.447, 5.211], [0.297, 6.755, 12.419], [4.756, 4.007, 8.361], [6.693, 0.379, 11.734], [0.583, 4.335, 8.701], [7.358, 9.742, 9.472], [4.096, 8.781, 11.386], [0.914, 9.46, 8.95], [7.845, 2.907, 6.474], [2.213, 5.162, 12.425], [2.228, 10.239, 9.494], [8.814, 4.104, 5.953], [8.344, 1.584, 5.638], [6.611, 7.559, 8.27], [1.002, 4.284, 5.557], [5.262, 9.753, 6.629], [1.362, 9.98, 6.437], [8.335, 0.04, 6.161], [10.143, 5.045, 6.052], [7.948, 10.464, 10.807], [5.351, 8.254, 6.006], [0.37, 1.908, 16.068], [8.933, 9.547, 11.649], [2.798, 0.661, 8.264], [1.771, 2.289, 12.698], [10.646, 6.946, 16.931], [7.134, 1.016, 14.678], [9.176, 7.733, 5.85], [5.084, 4.227, 6.791], [10.095, 8.07, 7.146], [2.203, 3.553, 6.383], [0.196, 9.522, 7.502], [6.27, 3.27, 6.223], [4.989, 9.603, 8.216], [8.25, 0.342, 15.688], [9.394, 0.018, 7.416], [8.738, 1.294, 10.278], [4.402, 4.016, 9.898], [2.123, 1.965, 6.078], [3.67, 5.812, 11.98], [0.478, 8.421, 17.436], [9.612, 1.217, 15.178], [6.756, 10.362, 6.5], [8.835, 9.25, 5.232], [4.069, 5.519, 10.454], [4.118, 9.914, 12.502], [10.26, 2.956, 8.873], [2.582, 0.539, 6.665], [6.294, 7.138, 6.723], [3.084, 9.047, 10.15], [7.734, 7.048, 6.042], [3.504, 7.427, 12.204], [8.312, 3.898, 10.269], [7.119, 3.981, 11.334], [5.736, 3.507, 10.642], [3.008, 8.911, 15.225], [2.044, 0.769, 10.724], [10.331, 5.324, 7.654], [3.078, 3.144, 10.251], [0.755, 5.079, 10.163], [8.786, 2.623, 9.396], [10.427, 3.484, 16.121], [3.7, 4.014, 5.975], [6.087, 8.81, 9.17], [4.236, 7.312, 17.298], [2.22, 7.412, 22.099], [5.717, 0.729, 23.627], [0.469, 1.043, 21.801], [5.716, 3.536, 23.565], [3.459, 4.331, 16.029], [9.22, 2.162, 22.094], [4.921, 5.262, 17.041], [7.684, 7.018, 14.242], [2.217, 0.73, 23.622], [5.715, 1.808, 16.17], [1.82, 10.242, 19.418], [5.721, 8.79, 23.573], [5.72, 7.414, 22.104], [6.82, 6.051, 17.639], [4.118, 9.23, 18.837], [3.97, 10.078, 23.199], [2.052, 7.405, 20.02], [0.471, 10.08, 23.197], [0.56, 5.983, 18.229], [3.969, 1.044, 21.807], [9.22, 5.977, 23.624], [5.714, 5.976, 23.627], [7.473, 8.822, 21.622], [3.851, 0.644, 19.479], [0.469, 6.296, 21.805], [5.78, 1.403, 13.101], [7.074, 5.422, 12.022], [2.218, 5.976, 23.62], [3.969, 6.297, 21.804], [2.216, 3.537, 23.56], [7.468, 6.297, 21.812], [0.366, 1.19, 17.473], [3.962, 3.566, 21.61], [0.466, 4.826, 23.189], [5.956, 9.204, 16.008], [0.469, 8.817, 21.619], [4.144, 2.06, 12.205], [0.52, 8.767, 19.418], [3.965, 4.826, 23.191], [5.718, 2.162, 22.098], [7.573, 8.543, 18.207], [4.365, 0.878, 17.442], [7.47, 10.08, 23.203], [9.114, 2.05, 19.987], [2.218, 2.161, 22.091], [10.407, 5.069, 19.906], [2.222, 8.788, 23.568], [9.218, 3.538, 23.563], [0.464, 3.568, 21.606], [7.243, 7.676, 16.149], [7.581, 6.942, 19.289], [0.482, 1.417, 19.416], [0.612, 3.554, 18.881], [7.467, 3.571, 21.612], [7.469, 1.047, 21.813], [9.221, 8.789, 23.576], [3.546, 5.305, 18.545], [7.615, 0.975, 17.09], [7.467, 4.827, 23.196], [3.889, 7.234, 19.29], [4.21, 9.276, 16.74], [9.693, 10.186, 19.524], [9.224, 0.73, 23.624], [6.569, 5.278, 13.965], [5.664, 6.261, 15.446], [6.104, 3.526, 17.131], [1.157, 6.333, 15.8], [2.405, 2.026, 19.984], [3.978, 8.82, 21.617], [8.604, 5.008, 19.269], [9.22, 7.416, 22.104], [7.698, 0.409, 19.418], [5.696, 1.24, 19.944], [10.21, 4.191, 12.496], [7.345, 2.878, 12.548], [9.159, 3.017, 13.762], [2.397, 0.113, 13.874], [4.408, 1.05, 14.734], [1.776, 4.485, 17.311], [1.769, 1.814, 15.296], [9.311, 8.245, 13.235], [3.324, 3.335, 14.096], [1.966, 7.389, 14.098], [8.55, 9.29, 15.43], [5.568, 3.166, 14.481], [9.497, 7.269, 20.025], [0.824, 9.05, 13.762], [8.02, 4.28, 14.932], [9.096, 6.591, 16.639], [8.322, 4.314, 17.143], [5.736, 7.122, 20.028]]}, "notes_on_the_results": {"known_limit": "Where our DFT code holds a lanthanide's 4f shell in the core, it uses pslibrary's PAW files with an added f projector. That projector was set by agreement with VASP, so a repeat in VASP isn't wholly independent. "}, "run_times": ["melt and quench of 2 cells with the learned potential PET-MAD, 64 runs (164 atoms): 3,252 to 5,712 s each on 4 vCPUs (AMD EPYC, Intel Xeon).", "r²SCAN relaxation in VASP, 128 runs (164 atoms): 1,380 to 11,804 s each on 16 vCPUs (AMD EPYC, Intel Xeon).", "HSE06 single point in VASP, 4 runs (164 atoms): 1,364 to 2,276 s each on 16 vCPUs (AMD EPYC)."]}